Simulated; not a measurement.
{"formula": "SmPd2Al3", "space_group": "P6/mmm", "property": "electric field gradients and quadrupole couplings", "method": {"name": "r²SCAN", "program": "our DFT code", "known_error": "In our tests on 74 crystals, 83 quadrupole couplings of various elements lay typically 10% from the measured ones, and within 25% four times in five, though small ones can be far off."}, "notes": ["The gradients are for atoms at rest. Vzz is the tensor's principal value of largest size. A coupling is the size of eQVzz/h, for the isotope's tabulated quadrupole moment Q (Stone, IAEA, INDC(NDS)-0833, 2021).", "The gradient at Pd is what is left of large parts that cancel. In our repeats of gradients over 0.3 × 10²¹ V/m² that passed our other checks, our DFT code's and VASP's sizes differed by over a quarter at 3 of 36 sites of Pd and 12 of 55 of Pt.", "In our tests on five metals of lanthanides with 4f in the core, each relaxed in both codes, our DFT code's and VASP's gradients at atoms other than the lanthanide and Pt differed by up to a quarter, and small ones and their asymmetries by more.", "Any hyperfine field from the 4f moments of Sm is left out.", "The remaining notes are on the crystal's structure and ground state.", "Sm is calculated as trivalent, with its 4f electrons held in the core, so their moment and levels are left out. Its PAW file is pslibrary's, regenerated with an added f projector that was set by agreement with VASP."], "caution": "Some of these results are doubtful; see the notes after them.", "values": {"sites": {"Sm": {"Vzz_1e21_V_per_m2": null}, "Pd": {"Vzz_1e21_V_per_m2": -1.73, "asymmetry": 0.0, "isotope": "105Pd", "quadrupole_coupling_size_MHz": 27.6, "highest_NQR_line_MHz": 8.27}, "Al": {"Vzz_1e21_V_per_m2": -1.92, "asymmetry": 0.46, "Vzz_axis": "along c", "isotope": "27Al", "quadrupole_coupling_size_MHz": 6.82, "highest_NQR_line_MHz": 1.97}}}, "structure": {"cell": {"a": 5.409, "c": 4.213}, "sites": [["Sm", "1a", 0, 0, 0], ["Pd", "2c", "1/3", "2/3", 0], ["Al", "3g", 0.5, 0, 0.5]], "relaxed_in": "r²SCAN", "starting_structure": "a measured one from the Crystallography Open Database"}, "ground_state": {"method": "r²SCAN", "program": "our DFT code", "energy_above_hull_meV_per_atom": 0, "magnetic_order_without_4f_moments": "none"}, "notes_on_the_results": {"notes": ["In 10²¹ V/m², Vzz comes out as +11.4 (asymmetry 0.00) at Sm. That isn't given as a value, since the 4f electrons are frozen as a round shell, which leaves out their own gradient.", "By Löwdin's projections, Al's p orbital along the axis of Vzz holds 0.90 electrons, and the two across it 0.74 each on average. These counts move charge from anions to cations, so they compare only between sites with like neighbours, and to about 0.03 electron. In our tests an imbalance of under 0.2 electron followed the gradient poorly.", "At Pd, a coarser mesh of k-points may change the gradient by up to a quarter, or by 0.04 × 10²¹ V/m² where it is small."]}, "run_times": {"this_property": ["Our DFT code, r²SCAN single point with electric field gradients, 2 runs (6 atoms): 9 s (2,160 k-points) and 14 s (4,275 k-points) on 4 vCPUs (AMD EPYC).", "Our DFT code, r²SCAN single point (6 atoms, 972 k-points): 12 s on 4 vCPUs (AMD EPYC).", "Together these used 2.3 vCPU-minutes."]}}